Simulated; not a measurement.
{"formula": "CeNiSi", "space_group": "I4_1md", "property": "band gap", "method": {"name": "HSE06, without phonons or spin–orbit coupling", "program": "dft", "known_error": "In our tests HSE06 closed several narrow gaps, of up to 0.3 eV, and an optical one of 0.75 eV. A zero can also be false where the real crystal has a lower symmetry."}, "notes": ["The remaining notes are on the crystal's structure and ground state.", "r²SCAN leaves the 4f electron of trivalent Ce at the Fermi level, which can make an insulator a metal. A partly filled 4f shell has several states in r²SCAN, and a calculation can end in one that is up to 0.1 eV per atom above the lowest.", "r²SCAN can give a metal moments that are too large, or that the real one lacks, and can choose the wrong order."], "caution": "Some of these results are doubtful; see the notes after them.", "values": {"band_gap_eV": 0.0}, "structure": {"cell": {"a": 4.038, "c": 13.893}, "sites": [["Ce", "4a", 0, 0, 0], ["Ni", "4a", 0, 0, 0.4121], ["Si", "4a", 0, 0, 0.5808]], "relaxed_in": "r²SCAN", "starting_structure": "a calculated one from the Materials Project"}, "ground_state": {"method": "r²SCAN", "program": "dft", "energy_above_hull_meV_per_atom": 4, "band_gap_eV": 0.0, "magnetic_order": "ferromagnetic"}, "notes_on_the_results": {"notes": ["Neither spin has a gap at the Fermi level in HSE06.", "HSE06's state is the lower of two that were found with the d or f orbitals filled differently, by 32 meV per atom."]}, "run_times": {"this_property": ["HSE06 single point with band energies, 2 runs (6 atoms, 147 k-points, bands at 13 k-points, spin-polarised): 16 to 19 min each on 16 vCPUs (AMD EPYC).", "PBEsol+U single point, 3 runs (6 atoms, 32 k-points, spin-polarised): 20 to 72 s each on 4 vCPUs (AMD EPYC), summing to 2.1 min.", "PBEsol+U search for the lowest filling of the orbitals (6 atoms, 32 k-points, spin-polarised, light settings): 33 s on 4 vCPUs (AMD EPYC).", "HSE06 single point with band energies, with its SCF unconverged (6 atoms, 147 k-points, bands at 13 k-points, spin-polarised): 90 s on 16 vCPUs (AMD EPYC).", "Together these used 10 vCPU-hours."]}}